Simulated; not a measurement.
{"formula": "Nb2AlC", "space_group": "P6_3/mmc", "property": "the optical frequencies, with the atoms that move in each", "method": {"name": "lattice dynamics at Γ, starting from the crystal as relaxed in optB88-vdW", "program": "VASP 6.6.1", "run_in": "optB88-vdW", "as_run": ["VASP calculated the vibrations at Γ from displacements in optB88-vdW, for the relaxed crystal."], "in_general": "The harmonic frequencies at the zone centre of the primitive cell are calculated in the ground state's own method and magnetic order, for a metal or an insulator. They leave out the longitudinal shift, anharmonicity and the rest of the zone, so they can't show that a crystal is stable. Against 15 or more crystals' measurements, r²SCAN's and HSE06's highest frequency was typically 2 or 3% off, more if soft. Our DFT code gives the force constants, or VASP the forces on displaced atoms, from which our own scripts take them. The scripts impose the crystal's symmetry and the acoustic sum rule, and find the modes."}, "notes": ["VASP calculated the vibrations at Γ from displacements in optB88-vdW, for the relaxed crystal."], "structure": {"cell": {"a": 3.123, "c": 13.899}, "sites": [["Nb", "4f", "1/3", "2/3", 0.5897], ["Al", "2c", "1/3", "2/3", 0.25], ["C", "2a", 0, 0, 0]], "relaxed_in": "optB88-vdW", "starting_structure": "a calculated one from the Materials Project"}, "values": {"lowest_optical_vibration_at_Γ_in_cm⁻¹": 82, "highest_vibration_at_Γ_without_the_longitudinal_shift_in_cm⁻¹": 624}, "notes_on_the_results": {"notes": ["Optical vibrations at Γ in cm⁻¹, each with the element that has the largest share of its kinetic energy: 82 (×2, 94% Nb), 122 (94% Nb), 143 (×2, 50% Nb), 173 (×2, 100% Nb), 179 (×2, 88% Al), 190 (×2, 50% Al), 213 (79% Nb), 246 (100% Nb), 336 (79% Al), 344 (88% Al), 604 (94% C), 606 (94% C), 624 (×2, 94% C), 624 (×2, 94% C).", "Each element's frequency in cm⁻¹, if one of its atoms moved in every primitive cell, all in step, with the other atoms held, as a root mean square over sites and directions: Nb 185, Al 230 and C 600. That leaves out the forces between an atom and its own copies, the nearest 3.1 Å away, so an atom that moved alone could be far faster. The root mean square of all the frequencies at Γ, with the three acoustic ones as zero, is 347 cm⁻¹."]}, "run_times": {"this_calculation": ["VASP, optB88-vdW forces in one displaced cell for Γ phonons, 5 runs (8 atoms, 1,024 k-points): 3.9 to 8.5 min each on 16 vCPUs, summing to 33 min."]}}